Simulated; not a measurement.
{"formula": "Cu3Zn", "space_group": "I4/mmm", "property": "relaxed structure and formation energy", "method": {"name": "r²SCAN", "program": "dft", "known_error": "On alloys and other crystals with few anions or none in our tests, it missed measured formation enthalpies by 0.05 eV per atom and volumes by 1.5% on average. Its competing phases and elements may have used any of our builds. Put on one zero, their energies agreed within 0.13 meV per atom in nine of ten, but about one magnetic run in fifty ended in another state."}, "notes": ["A learned potential took the relaxation's first steps, and DFT finished it. No distortion of lower symmetry was looked for, except any that an order of spins or orbitals brings, so the crystal may be unstable against one.", "The hull is built from a list of measured and predicted phases of these elements, in the same method. Most of those were relaxed by a learned potential and then loosely by DFT, which in a few left the potential's cell as it was.", "In our tests the cohesive energies of 22 transition metals missed by 0.4 eV per atom on average, and a compound carries its elements' errors in proportion.", "The states at the Fermi level are averaged over about 0.1 eV.", "A label such as Cu1 counts that element's sites, in the structure's order.", "The formation energy is relative to fcc Cu and hcp Zn."], "caution": "Some of these results are doubtful; see the notes after them.", "structure": {"cell": {"a": 3.619, "c": 14.549}, "sites": [["Cu", "4c", 0, 0.5, 0], ["Cu", "4d", 0, 0.5, 0.25], ["Cu", "4e", 0, 0, 0.1233], ["Zn", "4e", 0, 0, 0.3736]], "relaxed_in": "r²SCAN", "before_relaxation": {"source": "a calculated one from the Alexandria database", "space_group": "I4/mmm", "cell": {"a": 3.657, "c": 14.873}, "sites": [["Cu", "4c", 0, 0.5, 0], ["Cu", "4d", 0, 0.5, 0.25], ["Cu", "4e", 0, 0, 0.1233], ["Zn", "4e", 0, 0, 0.3737]]}}, "values": {"formation_energy_eV_per_atom": -0.077, "energy_above_hull_meV_per_atom": 0, "cohesive_energy_eV_per_atom": 3.37, "band_gap_eV": 0.0, "states_at_fermi_level_per_eV_per_atom": 0.24, "unenhanced_sommerfeld_coefficient_mJ_per_K2_per_mol_of_atoms": 0.56, "density_g_per_cm3": 8.93, "volume_Å3_per_atom": 11.91, "magnetic_order": "none", "dimensions_of_bonding": 3, "is_polar": false, "nearest_neighbours_Å": {"Cu–Cu": 2.55, "Cu–Zn": 2.55}, "neighbours": {"Cu1": "8 Cu (4 at 2.55 and 4 at 2.56 Å) and 4 Zn at 2.58 Å [cuboctahedron]", "Cu2": "4 Zn at 2.55 Å and 8 Cu (4 at 2.56 and 4 at 2.58 Å) [cuboctahedron]", "Cu3": "8 Cu (4 at 2.55 and 4 at 2.58 Å) and 4 Zn at 2.56 Å [cuboctahedron]", "Zn": "12 Cu (4 at 2.55, 4 at 2.56 and 4 at 2.58 Å) [cuboctahedron]"}, "shortest_distances_of_other_pairs_Å": {"Zn–Zn": 3.62}, "lowest_mixture_of_other_formulas": [{"formula": "Cu8Zn3", "space_group": "C2/m", "share_of_atoms": 0.733, "formation_energy_eV_per_atom": -0.076, "structure_is_from": "Alexandria"}, {"formula": "Cu13Zn3", "space_group": "P-6m2", "share_of_atoms": 0.267, "formation_energy_eV_per_atom": -0.055, "structure_is_from": "Alexandria"}], "energy_above_that_mixture_meV_per_atom": -6}, "measured": ["Measured on Cu3Zn (phase not stated): formation enthalpy -30.1 kJ/mol (298 K)."], "notes_on_the_results": {"notes": ["Another structure of this formula, one built by analogy with a form of Ag₃Zn, in space group Pm-3m, lies 1 meV per atom above the crystal, which counts as a tie, and has nearly the same volume.", "The relaxed crystal is itself among the listed phases, one built by analogy with a form of Au₃Zn.", "No lower state came from starting with parallel spins."]}, "run_times": {"relaxation_and_ground_state": ["The learned potential PET-MAD, first guess at the structure, which DFT may not use (8 atoms): 12 s on 4 vCPUs (Intel Xeon).", "r²SCAN single point, 5 runs (8 atoms): from 6 s (100 k-points, spin-polarised) to 15 s (1,125 k-points) on 4 vCPUs, summing to 47 s.", "r²SCAN relaxation (8 atoms, 400 k-points, 5 steps): 14 s on 4 vCPUs (Intel Xeon).", "r²SCAN relaxation (8 atoms, 1,125 k-points, 5 steps): 8 s on 16 vCPUs (AMD EPYC).", "r²SCAN single point with band energies (8 atoms, 512 k-points, bands at 223 k-points): 21 s on 4 vCPUs (Intel Xeon).", "Together these used 8.4 vCPU-minutes."]}}